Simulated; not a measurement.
{"formula": "SrLa2Mg", "space_group": "P4mm", "property": "Bader charges", "method": {"name": "r²SCAN, with Bader's analysis of the density", "program": "our DFT code", "known_error": "In our tests on over 100 crystals, our DFT code's and VASP's mean charges of an element differed by 0.01 e in the median, and by about 0.3 e at most, in perchlorates, where our DFT code's match a calculation with all the electrons."}, "notes": ["Sites are numbered by element in the order of the structure's list, and are given only where an element's atoms differ by 0.05 e or more.", "A Bader charge is not an oxidation state: in a salt it's usually smaller, and in an alloy it also counts how the atoms share the space.", "Our own script averages the atoms' charges, and gives any maximum of the density on a bond between two like atoms of a non-metal or metalloid to those atoms.", "The remaining notes are on the crystal's structure and ground state.", "r²SCAN can give a metal moments that are too large, or that the real one lacks, and can choose the wrong order."], "caution": "Some of these results are doubtful; see the notes after them.", "values": {"mean_charges_e": null}, "structure": {"cell": {"a": 3.925, "c": 9.953}, "sites": [["Sr", "1a", 0, 0, 0], ["La", "1a", 0, 0, 0.4417], ["La", "1b", 0.5, 0.5, 0.6808], ["Mg", "1b", 0.5, 0.5, 0.235]], "relaxed_in": "r²SCAN", "starting_structure": "a calculated one from the Alexandria database"}, "ground_state": {"method": "r²SCAN", "program": "our DFT code", "energy_above_hull_meV_per_atom": 72, "magnetic_order": "ferromagnetic", "kind_of_order_is_decided_in_this_method": false}, "notes_on_the_results": {"notes": ["A run for this analysis departs from the ground state's: a moment differs by 0.32 μB. So one of the two isn't converged, or they are in different states. For that reason its figures, which follow, don't count as the crystal's values.", "Bader charges, in e, as each element's mean: Sr +1.01, La −0.04 and Mg −0.93.", "Where an element's atoms differ, their charges by site are: La1 +0.24 and La2 −0.32.", "The atoms' regions have mean volumes, in Å³, of: Sr 28.1, La 42.7 and Mg 39.8.", "The remaining notes are on the crystal's structure and ground state.", "The magnetic order is undecided, since a rougher run with opposed spins, which are slight within the atomic spheres, ended near or below parallel spins and wasn't followed up."]}, "run_times": {"this_property": ["Our DFT code, r²SCAN single point with Bader charges, 2 runs (4 atoms, 1,568 k-points, spin-polarised): 2.2 to 2.6 min each on 4 vCPUs (AMD EPYC)."]}}